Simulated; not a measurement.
{"formula": "Pa2O3Br4", "space_group": "C2/m", "property": "Bader charges", "method": {"name": "r²SCAN+rVV10, with Bader's analysis of the density", "program": "our DFT code", "known_error": "In our tests on over 100 crystals, our DFT code's and VASP's mean charges of an element differed by 0.01 e in the median, and by about 0.3 e at most, in perchlorates, where our DFT code's match a calculation with all the electrons."}, "notes": ["Sites are numbered by element in the order of the structure's list, and are given only where an element's atoms differ by 0.05 e or more.", "A Bader charge is not an oxidation state: in a salt it's usually smaller, and in an alloy it also counts how the atoms share the space.", "Our own script averages the atoms' charges, and gives any maximum of the density on a bond between two like atoms of a non-metal or metalloid to those atoms.", "The values leave out spin–orbit coupling.", "The remaining notes are on the crystal's structure and ground state.", "Few compounds of Pa have been made, so a missing competing phase is likelier than usual.", "Where empty 5f levels set the gap, that in r²SCAN+rVV10 can be far narrower than a hybrid functional's, and we haven't tested it against measurement.", "With spin–orbit coupling a gap in r²SCAN+rVV10 is usually too narrow, so it needn't be nearer the real one than the gap without."], "structure": {"cell": {"a": 13.964, "b": 4.014, "c": 7.705, "beta": 108.08}, "sites": [["Pa", "4i", 0.0826, 0, 0.8147], ["O", "2a", 0, 0, 0], ["O", "4i", 0.4381, 0, 0.2502], ["Br", "4i", 0.1166, 0, 0.4545], ["Br", "4i", 0.3023, 0, 0.8607]], "relaxed_in": "r²SCAN+rVV10", "starting_structure": "a calculated one from the Alexandria database"}, "values": {"mean_charges_e": {"Pa": 2.82, "O": -1.13, "Br": -0.57}, "charges_of_unlike_sites_e": {"Br1": -0.53, "Br2": -0.6}, "mean_basin_volumes_Å3": {"Pa": 17.2, "O": 14.6, "Br": 31.8}}, "ground_state": {"method": "r²SCAN+rVV10", "program": "our DFT code", "energy_above_hull_meV_per_atom": 35, "magnetic_order": "none"}, "notes_on_the_results": {"notes": ["The remaining notes are on the crystal's structure and ground state.", "The crystal's relaxation began in space group P-1 with 9 atoms in the primitive cell, and ended within 0.03 Å of the higher symmetry of space group C2/m."]}, "run_times": {"this_property": ["Our DFT code, r²SCAN+rVV10 single point with Bader charges (9 atoms, 200 k-points): 18 s on 16 vCPUs (Intel Xeon)."]}}